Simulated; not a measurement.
{"formula": "Cs2HgCdF6", "space_group": "Fm-3m", "property": "band gap", "method": {"name": "HSE06, without phonons or spin–orbit coupling, but for the values that name the coupling", "program": "dft", "known_error": "In our tests on 31 oxides and halides of Zn, Cd, Ga, In, Ge, Sn or Sb, HSE06's gap was nearly always narrower than the measured one, by 0.55 eV on average."}, "notes": ["The change that spin–orbit coupling makes to the gap is from HSE06 made self-consistent with it."], "values": {"band_gap_eV": 3.71, "gap_type": "direct", "valence_top_at": "Γ", "conduction_bottom_at": "Γ", "least_direct_gap_eV": 3.71, "band_gap_with_spin_orbit_eV": 3.64, "least_direct_gap_with_spin_orbit_eV": 3.64}, "structure": {"cell": {"a": 9.06}, "sites": [["Cs", "8c", 0.25, 0.25, 0.25], ["Hg", "4a", 0, 0, 0], ["Cd", "4b", 0.5, 0.5, 0.5], ["F", "24e", 0.2544, 0, 0]], "relaxed_in": "r²SCAN", "starting_structure": "a calculated one from the Alexandria database"}, "ground_state": {"method": "r²SCAN", "program": "dft", "energy_above_hull_meV_per_atom": 1, "band_gap_eV": 2.45, "band_gap_with_spin_orbit_eV": 2.38, "magnetic_order": "none"}, "notes_on_the_results": {"notes": ["The valence bands are as high at X, to within 0.01 eV."]}, "run_times": {"this_property": ["HSE06 single point (10 atoms, 4×4×4 k-mesh): 13 s on 16 vCPUs (Intel Xeon).", "HSE06 single point with band energies (10 atoms, 3×3×3 k-mesh, bands at 1 k-point): 8 s on 16 vCPUs (Intel Xeon).", "HSE06+SOC single point with band energies (10 atoms, 3×3×3 k-mesh, bands at 1 k-point): 30 s on 16 vCPUs (Intel Xeon).", "Together these used 14 vCPU-minutes."]}}